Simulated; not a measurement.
{"formula": "PbGaO(BO3)", "space_group": "Pnma", "property": "lattice thermal conductivity", "of": {"temperature_K": 300}, "method": {"name": "the phonons' Boltzmann equation with three-phonon, four-phonon and isotope scattering, and wave-like tunnelling between branches, on forces from r²SCAN", "program": "The DFT code, phono3py 4.13 and FourPhonon 1.3, with our own scripts for the force constants", "known_error": "In our test of r²SCAN near 300 K on 44 crystals that are bonded in three dimensions, it lay typically 13% above single crystals' measured values and 50% above polycrystals', and one in ten was off by a factor of 2."}, "notes": ["The conductivity is a mean over directions, for the perfect lattice as it is at 0 K, whether or not that survives to this temperature.", "The force constants were fitted to the forces in 50 randomly displaced supercells, with Born charges found by perturbation theory with r²SCAN.", "The strongest bonds set the cubic forces' share, which says little of a loosely held atom.", "The carriers' medians are weighted by the heat that each mode carries, and that of the free path needn't be the product of the other two. These medians follow whichever modes still carry the heat, so more scattering can raise them.", "Branches are counted from the lowest at each wavevector.", "The phonons' mesh has 175 wavevectors, and a listed mode's share of the heat is that of all its equivalent wavevectors together. The modes nearest Γ also stand for the longer waves that the mesh misses, so their shares, and those of the lowest frequencies, depend on the mesh.", "Tunnelling between branches is in the conductivity, and is left out of the shares of the heat and of the medians.", "Wavevectors q are in the reciprocal axes of the conventional cell.", "The vibrations are calculated without spin–orbit coupling, which can shift them with such heavy atoms.", "The remaining notes are on the crystal's structure and ground state.", "The gap in r²SCAN is typically 20 to 30% too narrow, by our tests.", "With spin–orbit coupling a gap in r²SCAN is usually too narrow, so it needn't be nearer the real one than the gap without."], "values": {"conductivity_W_per_m_K": 3.3, "conductivity_by_axis_W_per_m_K": {"a": 2.5, "b": 4.3, "c": 3.1}, "isotopically_pure_conductivity_W_per_m_K": 3.3, "conductivity_in_100_nm_grains_W_per_m_K": 2.4, "conductivity_by_axis_within_one_100_nm_grain_W_per_m_K": {"a": 1.8, "b": 3.2, "c": 2.1}, "frequency_below_which_heat_is_carried_in_100_nm_grains_cm-1": {"50%": 52, "90%": 262}, "percent_of_heat_by_the_lowest_three_branches_in_100_nm_grains": 56, "lattice_thermal_diffusivity_mm2_per_s": 1.4, "isochoric_heat_capacity_MJ_per_m3_K": 2.31, "heat_carriers": {"median_free_path_nm": 32, "median_speed_km_per_s": 2.1, "median_lifetime_ps": 15, "percent_of_heat_capacity_that_carries_half_the_heat": 0.85}, "frequency_below_which_heat_is_carried_cm-1": {"50%": 42, "90%": 223}, "percent_of_heat_by_frequency_cm-1": {"0 to 50": 60, "50 to 100": 22, "100 to 150": 4, "150 to 200": 2, "200 to 250": 3, "250 to 300": 3, "300 to 350": 1, "over 350": 5}, "percent_of_heat_by_branch": {"1": 33, "2": 21, "3": 14, "4": 3, "5": 2, "6": 1, "7 to 84": 27}, "modes_that_carry_the_most_heat": [{"branch": 1, "at": "q = (1/5, 1/7, 1/5)", "equivalent_wavevectors": 8, "frequency_cm-1": 27, "speed_km_per_s": 2.4, "lifetime_ps": 26, "percent_of_heat": 4.2}, {"branch": 1, "at": "q = (0, 1/7, 1/5)", "equivalent_wavevectors": 4, "frequency_cm-1": 29, "speed_km_per_s": 2.2, "lifetime_ps": 54, "percent_of_heat": 3.9}, {"branch": 3, "at": "q = (0, 0, 1/5)", "equivalent_wavevectors": 2, "frequency_cm-1": 34, "speed_km_per_s": 3.9, "lifetime_ps": 29, "percent_of_heat": 3.5}, {"branch": 1, "at": "q = (1/5, 0, 0)", "equivalent_wavevectors": 2, "frequency_cm-1": 25, "speed_km_per_s": 2.4, "lifetime_ps": 52, "percent_of_heat": 3.0}, {"branch": 2, "at": "q = (0, 0, 1/5)", "equivalent_wavevectors": 2, "frequency_cm-1": 24, "speed_km_per_s": 2.8, "lifetime_ps": 42, "percent_of_heat": 2.7}, {"branch": 2, "at": "q = (0, 1/7, 0)", "equivalent_wavevectors": 2, "frequency_cm-1": 27, "speed_km_per_s": 3.2, "lifetime_ps": 31, "percent_of_heat": 2.6}, {"branch": 1, "at": "q = (0, 1/7, 0)", "equivalent_wavevectors": 2, "frequency_cm-1": 21, "speed_km_per_s": 2.4, "lifetime_ps": 58, "percent_of_heat": 2.6}, {"branch": 2, "at": "q = (1/5, 0, 1/5)", "equivalent_wavevectors": 4, "frequency_cm-1": 34, "speed_km_per_s": 2.3, "lifetime_ps": 30, "percent_of_heat": 2.4}], "heat_capacity_weighted_anharmonic_linewidth_percent_of_frequency": 2.5, "cubic_forces_at_classical_thermal_displacements_percent_of_harmonic": 13, "four_phonon_percent_of_heat_carrying_phonons_scattering": 6, "tunnelling_percent_of_conductivity": 10}, "structure": {"cell": {"a": 7.093, "b": 5.902, "c": 8.223}, "sites": [["Pb", "4c", 0.0692, 0.25, 0.3599], ["Ga", "4a", 0, 0, 0], ["B", "4c", 0.2761, 0.25, 0.7634], ["O", "4c", 0.1748, 0.25, 0.9063], ["O", "4c", 0.4004, 0.25, 0.3845], ["O", "8d", 0.1716, 0.5474, 0.1924]], "relaxed_in": "r²SCAN", "starting_structure": "a measured one from the Crystallography Open Database"}, "ground_state": {"method": "r²SCAN", "program": "dft", "energy_above_hull_meV_per_atom": 0, "magnetic_order": "none"}, "notes_on_the_results": {"notes": ["The conductivity would be 6% higher without four-phonon scattering, and 1% lower in the relaxation-time approximation.", "Our own correction for the longest sound waves, which phono3py's mesh samples poorly, gives 15% of the conductivity.", "The grains' walls are taken to scatter every phonon. The conductivity in grains includes 0.31 W/(m K) of tunnelling, which was calculated again with the walls' scattering added to the modes' widths. The values by axis within one grain include tunnelling.", "Tunnelling isn't calculated again for the mean values without four-phonon scattering and with one isotope of each element, but is held at 0.33 W/(m K).", "By the fitted force constants, the lowest optical mode at Γ is 56 cm⁻¹, moving the atoms mostly along b, with 93% of its kinetic energy on Pb; and the lowest mode of the waves that double the cell, at q = (1/2, 0, 1/2), is 38 cm⁻¹, with 60% of its kinetic energy on Pb, 23% on Ga and 16% on O. Under 40 cm⁻¹ the fit can be off by tens of cm⁻¹, and can hide a weak instability. A mode can be low because its atoms are heavy, so these shares needn't show which atom is held most loosely.", "A separate calculation of its harmonic spectrum, by frozen waves, found no imaginary mode at its own wavevectors."]}, "run_times": {"this_property": ["Drawing of randomly displaced supercells: 3 s on 4 vCPUs (AMD EPYC).", "r²SCAN single point, 54 runs: from 9 s (112 atoms, 2 k-points) to 41 s (140 atoms, 2×2×2 k-mesh) on 16 vCPUs (AMD EPYC), summing to 16 min.", "r²SCAN DFPT permittivity and Born charges with their ground state (28 atoms, 36 k-points, further k-points of its own for the field's response): 19 s on 16 vCPUs (AMD EPYC).", "phono3py and FourPhonon, phonon Boltzmann transport with three-phonon scattering and randomly sampled four-phonon processes, after a fit of force constants to given forces (28 atoms, 175 three-phonon q-points): 5.0 min on 16 vCPUs (Intel Xeon).", "Together these used 5.6 vCPU-hours."]}}